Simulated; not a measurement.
{"property": "binding energies and charge levels of a defect pair", "host": "rutile GeO₂", "formula": "GeO2", "space_group": "P4_2/mnm", "defect": "N on a site of O next to a vacancy of O", "symbol": "N_O–v_O", "method": "The defects' values and the gaps are calculated by DFT, and not measured. The main ones are the hybrid HSE06's, with PBE0's and r²SCAN's beside them where those were obtained. The program is the DFT code, a plane-wave PAW code, at 420 eV, with one mean-value k-point in each supercell. In every functional the cell is held at r²SCAN's lattice, and the host's sites and the distances between them are r²SCAN's. At each charge r²SCAN relaxed many starts in the small cell (sites, bonds made or broken, spins and random moves), and the best of those in the main cell. HSE06 then relaxed the best few at the charges that might be stable, with further starts where a carrier might settle on one atom. PBE0, whose gap is wider, relaxed HSE06's lowest states again. Charged cells have Kumagai and Oba's correction (Phys. Rev. B 89, 195205), by our own code, with the static permittivity. Band edges are the perfect crystal's in the same functional, a hybrid's from a coarse mesh plus r²SCAN's change to a fine one, and they aren't shifted to the measured gap. As a check of the size, r²SCAN's lowest structures were relaxed again in the large cell. There is no spin–orbit coupling, dispersion term or vibrational energy. Each run's spin is collinear and fixed. Open shells with no net spin were tried only on dangling bonds in a covalent crystal, or where some moments had turned over by themselves. Holes on separate anions were mostly tried only with parallel spins, so their net spin is undecided.", "known_error": "Against 60 measured levels of pairs, most of them in Si and none a deep one in an oxide, this method's HSE06 missed by 0.09 eV on average and by at most 0.42, so close levels or spins may be in the wrong order, and 14 of the 60 came out metastable or at or beyond a band's edge. Against 18 measured binding energies HSE06 missed by 0.21 eV on average and by at most 0.74, nearly always binding too strongly. Other functionals' values weren't checked against measurements. Levels in wide-gap oxides and nitrides are probably less sure, since they move with the share of exact exchange. The large cell moved about 95% of r²SCAN's levels and bindings by 0.09 eV or less, though it tends to move a layered host's further. Searching 61 defects again, with three times the random moves, found a lower state in HSE06 for 5 of them, by 0.2 to 0.5 eV, and at 7 of 183 stable charges.", "definitions": "The two parts are nearest neighbours of their kinds of site, and an interstitial lies beside its partner or on an atom beside it. A binding energy is the separate parts' energy less the pair's, so it's positive where they attract. At a fixed charge the parts share it in the cheapest way that their counted states allow, which may leave a hole (h⁺) or an electron (e⁻) to the crystal. At a given Fermi level each has its own stable charge, and electrons come and go at that level. A neutral defect is the lowest of its neutral state and its charged ones with their carriers given to the crystal, at the band's edge or self-trapped. Each charge has the lowest sites, shape and spin that were found for it, so a level may join states on unlike sites. Levels are thermodynamic. Stable charges, structures and unlabelled values are HSE06's. A level at or just beyond an edge is of a localised state, and may lie inside the real gap, above all where HSE06's is too narrow. Another functional's values are for the same charges, from its own valence band, and may lie outside its own gap. They're left out where no such state was obtained in it, or its lowest isn't counted. A state isn't counted if a carrier has over 30% of its weight spread on the far half of the atoms, so shallow, hydrogen-like levels are missing, and such a donor or acceptor shows as charged across the gap. Nor is one in which the host breaks down at an extreme charge, by joining its anions with more holes than the parts bring or by further atoms leaving their sites, though most that have a milder charge's shape do count, as do most pairs with v_O at +2. Such states weren't searched in full. A state's energy is its cell's less the perfect cell's, with its electrons exchanged at the valence band's top and no reservoir for its atoms. Its nearest atoms are in Å from its middle. An atom's moment is the spin in its share of the cell, which can be a neighbour's dangling bond's. A small v is a vacancy.", "notes_with_values_in_HSE06_unless_they_name_another_method": ["Some of these results are doubtful; see the notes after them."], "band_gap_eV": {"HSE06": 3.74, "PBE0": 4.47, "r2SCAN": 2.52}, "binding_energies": {"at_fixed_charge": [{"reaction": "N_O(+2) + v_O(+2) → N_O–v_O(+4)", "binding_eV": {"HSE06": 0.19, "PBE0": 0.19, "r2SCAN": 0.1, "r2SCAN_in_the_large_cell": 0.18}}, {"reaction": "N_O(0) + v_O(+2) → N_O–v_O(+2)", "binding_eV": {"HSE06": 0.44, "PBE0": 0.43, "r2SCAN": 0.46, "r2SCAN_in_the_large_cell": 0.41}}, {"reaction": "N_O(-1) + v_O(+2) → N_O–v_O(+1)", "binding_eV": {"HSE06": 1.42, "PBE0": 1.42, "r2SCAN": 1.43, "r2SCAN_in_the_large_cell": 1.33}}, {"reaction": "N_O(-1) + v_O(0) → N_O–v_O(-1)", "binding_eV": {"HSE06": 0.38, "PBE0": 0.39, "r2SCAN": 0.39, "r2SCAN_in_the_large_cell": 0.37}}], "by_fermi_level_in_HSE06": [{"fermi_level": "the valence band's top", "reaction": "N_O(+5) + v_O(+2) + 3 e⁻ → N_O–v_O(+4)", "doubt": "Undecided, since in HSE06 it would move by -0.7 eV with the rearranged states that aren't counted.", "binding_eV": {"HSE06": -1.03}}, {"fermi_level": "mid-gap", "reaction": "N_O(0) + v_O(+2) + e⁻ → N_O–v_O(+1)", "binding_eV": {"HSE06": 1.06}}, {"fermi_level": "the conduction band's bottom", "reaction": "N_O(-1) + v_O(0) → N_O–v_O(-1)", "binding_eV": {"HSE06": 0.38}}], "between_neutral_defects_in_HSE06": {"binding_eV": {"HSE06": 0.95}, "with_their_carriers_in_the_crystal": []}, "further_apart_in_r2SCAN": {"charge": 1, "about": "Some pairings beyond nearest neighbours, on the nearest pair's kinds of site, each relaxed once at its spin, with no search. A negative energy means that it's bound more strongly.", "pairings": [{"sites_apart_Å": 3.76, "energy_above_the_nearest_pair_eV": {"r2SCAN": 0.62}}, {"sites_apart_Å": 3.82, "energy_above_the_nearest_pair_eV": {"r2SCAN": 0.5}}, {"sites_apart_Å": 4.3, "energy_above_the_nearest_pair_eV": {"r2SCAN": 0.92}}, {"sites_apart_Å": 4.41, "energy_above_the_nearest_pair_eV": {"r2SCAN": 0.87}}, {"sites_apart_Å": 4.41, "energy_above_the_nearest_pair_eV": {"r2SCAN": 0.9}}]}}, "stable_charges_in_HSE06": [4, 2, 1, -1], "charge_transition_levels": [{"transition": "(+4/+2)", "above_valence_band_eV": {"HSE06": 0.16, "PBE0": 0.55, "r2SCAN": -0.9, "r2SCAN_in_the_large_cell": -0.81}, "below_conduction_band_in_HSE06_eV": 3.58}, {"transition": "(+2/+1)", "above_valence_band_eV": {"HSE06": 1.25, "PBE0": 1.64, "r2SCAN": 0.44, "r2SCAN_in_the_large_cell": 0.48}, "below_conduction_band_in_HSE06_eV": 2.49}, {"transition": "(+1/-1)", "above_valence_band_eV": {"HSE06": 3.15, "PBE0": 3.54, "r2SCAN": 2.16, "r2SCAN_in_the_large_cell": 2.15}, "below_conduction_band_in_HSE06_eV": 0.59}], "levels_of_metastable_charges_between": [{"transition": "(+4/+3)", "above_valence_band_eV": {"HSE06": 0.28, "r2SCAN": -0.63}, "below_conduction_band_in_HSE06_eV": 3.45}, {"transition": "(+3/+2)", "above_valence_band_eV": {"HSE06": 0.03, "r2SCAN": -1.17}, "below_conduction_band_in_HSE06_eV": 3.71}, {"transition": "(+1/0)", "above_valence_band_eV": {"HSE06": 3.49, "r2SCAN": 2.42}, "below_conduction_band_in_HSE06_eV": 0.25}, {"transition": "(0/-1)", "above_valence_band_eV": {"HSE06": 2.8, "r2SCAN": 1.89}, "below_conduction_band_in_HSE06_eV": 0.93}], "parts_alone": {"N_O": {"stable_charges_in_HSE06": [5, 4, 0, -1], "charge_transition_levels": [{"transition": "(+5/+4)", "above_valence_band_eV": {"HSE06": 0.22, "PBE0": 0.61, "r2SCAN": -0.86, "r2SCAN_in_the_large_cell": -0.71}, "below_conduction_band_in_HSE06_eV": 3.52}, {"transition": "(+4/0)", "above_valence_band_eV": {"HSE06": 0.39, "PBE0": 0.78, "r2SCAN": -0.62, "r2SCAN_in_the_large_cell": -0.59}, "below_conduction_band_in_HSE06_eV": 3.35}, {"transition": "(0/-1)", "above_valence_band_eV": {"HSE06": 2.24, "PBE0": 2.63, "r2SCAN": 1.41, "r2SCAN_in_the_large_cell": 1.4}, "below_conduction_band_in_HSE06_eV": 1.5}], "levels_of_metastable_charges_between": [{"transition": "(+4/+3)", "above_valence_band_eV": {"HSE06": 0.45, "PBE0": 0.85}, "below_conduction_band_in_HSE06_eV": 3.29}, {"transition": "(+3/+2)", "above_valence_band_eV": {"HSE06": 0.54, "PBE0": 0.93}, "below_conduction_band_in_HSE06_eV": 3.2}, {"transition": "(+2/+1)", "above_valence_band_eV": {"HSE06": 0.6, "PBE0": 1.0}, "below_conduction_band_in_HSE06_eV": 3.14}]}, "v_O": {"stable_charges_in_HSE06": [2, 0], "charge_transition_levels": [{"transition": "(+2/0)", "above_valence_band_eV": {"HSE06": 2.63, "PBE0": 3.02, "r2SCAN": 1.64, "r2SCAN_in_the_large_cell": 1.67}, "below_conduction_band_in_HSE06_eV": 1.11}], "levels_of_metastable_charges_between": [{"transition": "(+2/+1)", "above_valence_band_eV": {"HSE06": 2.74, "PBE0": 3.14, "r2SCAN": 1.69, "r2SCAN_in_the_large_cell": 1.75}, "below_conduction_band_in_HSE06_eV": 1.0}, {"transition": "(+1/0)", "above_valence_band_eV": {"HSE06": 2.52, "PBE0": 2.9, "r2SCAN": 1.58, "r2SCAN_in_the_large_cell": 1.6}, "below_conduction_band_in_HSE06_eV": 1.22}]}}, "states": [{"method": "HSE06", "charge": 6, "stable_for_fermi_levels_eV": null, "net_spin_μB": 1, "structure": "One N lies between the sites, with 2 O at 1.31 to 1.32 Å and 1 Ge at 2.06 Å. A 3-fold site of O is empty, 2.33 Å from the N. A 3-fold site of O is empty, 1.29 Å from the N. The two empty sites are 3.20 Å apart. Of the host's other atoms, these have drawn apart: O–Ge from 1.88 to 2.49 Å. Its largest moments, in μB, are 0.57 on N and 0.17 on O.", "energy_eV": {"HSE06": 749.723}, "of_which_Kumagai_Oba_correction_eV": 4.209}, {"method": "HSE06", "charge": 5, "stable_for_fermi_levels_eV": null, "net_spin_μB": 0, "structure": "One N lies between the sites, with 2 O at 1.41 to 1.45 Å and 1 Ge at 1.88 Å. A 3-fold site of O is empty, 1.70 Å from the N. A 3-fold site of O is empty, 2.39 Å from the N. The two empty sites are 2.68 Å apart. Of the host's other atoms, these have drawn together: Ge–O from 3.35 to 2.23 Å. Of the host's other atoms, these have drawn apart: Ge–O from 1.91 to 2.51 Å and Ge–O from 1.88 to 2.57 Å.", "energy_eV": {"HSE06": 748.899}, "of_which_Kumagai_Oba_correction_eV": 2.803}, {"method": "HSE06", "charge": 4, "stable_for_fermi_levels_eV": [0.0, 0.16], "net_spin_μB": 1, "structure": "One N lies between the sites, with 1 O at 1.30 Å and 2 Ge at 1.80 to 1.96 Å. A 3-fold site of O is empty, 1.32 Å from the N. A 3-fold site of O is empty, 1.32 Å from the N. The two empty sites are 2.42 Å apart. Of the host's other atoms, these have drawn apart: Ge–O from 1.88 to 2.71 Å. Its largest moments, in μB, are 0.50 on N and 0.43 on O.", "energy_eV": {"HSE06": 748.857}, "of_which_Kumagai_Oba_correction_eV": 1.847, "nearest_atoms": ["N 0.21 0.21 0.20", "O 1.04 1.04 0.76", "Ge -0.43 -0.43 1.75", "Ge -0.05 -0.05 -1.73", "Ge -2.46 2.25 -0.10", "Ge 2.25 -2.46 -0.10", "O 1.27 1.27 -1.68", "O -3.04 1.17 1.30", "O 1.17 -3.04 1.30", "O -1.37 -1.37 -1.45", "O 2.86 -1.40 -1.49", "O -1.40 2.86 -1.49", "O -3.08 1.20 -1.48", "O 1.20 -3.08 -1.48", "O -1.40 2.87 1.30", "O 2.87 -1.40 1.30"], "next_state_found": {"method": "HSE06", "higher_by_eV": {"HSE06": 1.89}, "net_spin_μB": 1, "structure": "One N lies 0.96 Å from a 6-fold site of Ge, with 2 O at 1.39 to 1.46 Å and 1 Ge at 1.89 Å. A 3-fold site of O is empty, 1.66 Å from the N. A 3-fold site of O is empty, 2.43 Å from the N. The two empty sites are 2.68 Å apart. Of the host's other atoms, these have drawn together: Ge–O from 3.35 to 2.13 Å. Of the host's other atoms, these have drawn apart: Ge–O from 1.91 to 2.51 Å and Ge–O from 1.88 to 2.60 Å. Its largest moments, in μB, are 0.41 on Ge and 0.14 on O."}}, {"method": "HSE06", "charge": 3, "stable_for_fermi_levels_eV": null, "net_spin_μB": 0, "structure": "One N lies 0.92 Å from a 3-fold site of O, with 1 O at 1.45 Å and 2 Ge at 1.76 to 1.86 Å. A 3-fold site of O is empty, 1.69 Å from the N. Of the host's other atoms, these have drawn apart: Ge–O from 1.88 to 2.64 Å.", "energy_eV": {"HSE06": 749.141}, "of_which_Kumagai_Oba_correction_eV": 0.955}, {"method": "HSE06", "charge": 2, "stable_for_fermi_levels_eV": [0.16, 1.25], "net_spin_μB": 1, "structure": "One N lies on a 3-fold site of O, with 3 Ge at 1.86 to 2.11 Å. A 3-fold site of O is empty, 2.25 Å from the N. Its largest moments, in μB, are 0.89 on N.", "energy_eV": {"HSE06": 749.175}, "of_which_Kumagai_Oba_correction_eV": 0.423, "nearest_atoms": ["N 0.80 -0.80 0.00", "Ge 0.16 -0.16 -1.63", "Ge 0.16 -0.16 1.63", "Ge 2.29 -2.29 0.00", "Ge -2.33 2.33 0.00", "O 1.36 1.28 1.43", "O -1.28 -1.35 -1.43", "O 1.36 1.28 -1.43", "O -1.28 -1.36 1.43", "O -1.26 2.93 1.38", "O -2.93 1.26 1.38", "O -2.93 1.26 -1.39", "O -1.26 2.93 -1.39"]}, {"method": "HSE06", "charge": 1, "stable_for_fermi_levels_eV": [1.25, 3.15], "net_spin_μB": 0, "structure": "One N lies on a 3-fold site of O, with 3 Ge at 1.79 to 1.93 Å. A 3-fold site of O is empty, 2.29 Å from the N.", "energy_eV": {"HSE06": 750.423}, "of_which_Kumagai_Oba_correction_eV": 0.075, "nearest_atoms": ["N -0.81 0.81 0.00", "Ge -0.19 0.19 1.56", "Ge -0.19 0.19 -1.56", "Ge -2.17 2.17 0.00", "Ge 2.35 -2.35 0.00", "O 1.27 -2.94 1.38", "O 2.94 -1.27 -1.38", "O 1.27 -2.95 -1.38", "O 2.95 -1.27 1.38"]}, {"method": "HSE06", "charge": 0, "stable_for_fermi_levels_eV": null, "net_spin_μB": 1, "structure": "One N lies on a 3-fold site of O, with 3 Ge at 1.80 to 1.88 Å. A 3-fold site of O is empty, 2.35 Å from the N. Its largest moments, in μB, are 0.19 on Ge, 0.14 on Ge and 0.14 on Ge.", "energy_eV": {"HSE06": 753.911}, "of_which_Kumagai_Oba_correction_eV": 0}, {"method": "HSE06", "charge": -1, "stable_for_fermi_levels_eV": [3.15, 3.74], "net_spin_μB": 0, "structure": "One N lies on a 3-fold site of O, with 3 Ge at 1.80 to 1.85 Å. A 3-fold site of O is empty, 2.58 Å from the N.", "energy_eV": {"HSE06": 756.716}, "of_which_Kumagai_Oba_correction_eV": 0.173, "nearest_atoms": ["N -1.06 -0.23 0.70", "Ge 1.87 1.04 -2.00", "Ge 1.88 1.05 0.64", "Ge -0.44 -1.22 -0.67", "Ge -0.29 -1.08 2.13", "Ge -2.42 1.03 0.73", "O 0.61 -2.00 0.71", "O 2.85 2.02 -0.69", "O 0.58 -1.92 -2.08"], "next_state_found": {"method": "HSE06", "higher_by_eV": {"HSE06": 0.13}, "net_spin_μB": 0, "structure": "One N lies on a 3-fold site of O, with 3 Ge at 1.80 to 1.88 Å. A 3-fold site of O is empty, 2.35 Å from the N. Of the host's other atoms, these have drawn apart: Ge–O from 1.91 to 2.62 Å."}}], "search": {"charges_tried": [-3, -2, -1, 0, 1, 2, 3, 4, 5, 6, 7], "r2SCAN_relaxations_in_the_small_cell": 722, "r2SCAN_relaxations_in_the_main_cell": 85, "HSE06_relaxations": 26}, "host_crystal": {"lattice": "relaxed in r²SCAN", "primitive_cell_Å": ["0.0000 0.0000 2.8698", "4.4105 0.0000 0.0000", "0.0000 4.4105 0.0000"], "atoms_Å": ["Ge 0.0000 0.0000 0.0000", "Ge 2.2052 2.2052 1.4349", "O 1.3496 1.3496 0.0000", "O 3.0609 3.0609 0.0000", "O 0.8556 3.5549 1.4349", "O 3.5549 0.8556 1.4349"], "static_permittivity_in_r2SCAN_xx_yy_zz": [14.1, 14.1, 10.4], "supercells": {"small": {"atoms": 84, "nearest_image_Å": 9.7}, "main": {"atoms": 144, "nearest_image_Å": 12.3, "matrix": [[3, 0, 2], [-3, 2, 0], [-3, 0, 2]], "k_point": [0.23, -0.23, 0.25]}, "large": {"atoms": 360, "nearest_image_Å": 16.4}}}, "notes_on_the_results": {"notes_with_values_in_HSE06_unless_they_name_another_method": ["N_O–v_O(+4) moves, in r²SCAN, by -0.22 eV in the large cell, so its energy isn't converged with the size.", "N_O–v_O(+5) has a state in which atoms of the host have joined or left their sites, which isn't counted, whether the host or a guest holds the further holes. It would lie under the less positive charges for a Fermi level below 0.17 eV.", "N_O–v_O(+7) has a state in which atoms of the host have joined or left their sites, which isn't counted, whether the host or a guest holds the further holes. It would lie under the less positive charges for a Fermi level below 0.13 eV.", "N_O(+5) is metastable: in r²SCAN the same atoms are 0.96 eV lower as another defect, which isn't counted and wasn't itself searched. There: One Ge lies between the sites, with 4 O at 1.73 to 1.83 Å and 1 N at 2.06 Å. One N lies 0.75 Å from a 6-fold site of Ge, with 2 O at 1.24 Å and 1 Ge at 2.06 Å. A 3-fold site of O is empty, 2.85 Å from the Ge and 1.83 Å from the N. Those two atoms are 2.06 Å apart.", "N_O(+5) moves, in r²SCAN, by -0.27 eV in the large cell, so its energy isn't converged with the size.", "N_O(+5) has a charge correction of 3.3 eV, so its energy is less sure.", "N_O(+5) fits a point charge poorly, so its correction may be off by 0.2 eV, by a rough estimate.", "N_O(+3) has a state in which atoms of the host have joined or left their sites, which isn't counted, whether the host or a guest holds the further holes. It would lie under the less positive charges for a Fermi level below 0.60 eV.", "N_O(+4) has a state in which atoms of the host have joined or left their sites, which isn't counted, whether the host or a guest holds the further holes. It would lie under the less positive charges for a Fermi level below 0.64 eV. The state that is given lies 0.99 eV above it.", "N_O(+5) has a state in which atoms of the host have joined or left their sites, which isn't counted, whether the host or a guest holds the further holes. It would lie under the less positive charges for a Fermi level below 0.58 eV. The state that is given lies 1.11 eV above it."]}, "run_times": ["search of many r²SCAN relaxations, four at a time, in the small cell, 15 runs (83 to 84 atoms): 837 to 2,485 s each on 16 vCPUs (AMD EPYC).", "r²SCAN relaxation, in the main cell, 91 runs: 38 to 263 s each on 8 vCPUs (AMD EPYC, Intel Xeon).", "HSE06 band edges, in the primitive cell (6 atoms): 9 s on 32 vCPUs (AMD EPYC).", "r²SCAN band edges, in the primitive cell, 2 runs (6 atoms): 5 to 11 s each on 32 vCPUs (AMD EPYC).", "HSE06 relaxation, in the main cell, 27 runs: 5 to 13 s each on one H100.", "r²SCAN relaxation, in the large cell, 6 runs: 5 to 14 s each on one H100.", "PBE0 relaxation, in the main cell, 6 runs: 5 to 7 s each on one H100.", "PBE0 band edges, in the primitive cell (6 atoms): 12 s on 32 vCPUs (AMD EPYC)."]}